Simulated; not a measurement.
{"formula": "Ni3Pd", "space_group": "I4/mmm", "property": "optical response and colour of a metal", "method": {"name": "r²SCAN", "program": "dft", "known_error": "In our tests on 21 metals, its reflectance near 633 nm missed the measured one by 4 percentage points in the median, but by 19 to 28 in copper, TiN and AuAl₂, and in an earlier test by 38 in VN."}, "notes": ["The spectrum is that of independent particles, without local fields or spin–orbit coupling. The free electrons' damping isn't calculated, but taken as 0.1 eV. The transitions between bands are smeared by 0.1 eV, and their lifetimes, which would smooth peaks and dips, are left out.", "A reflectance is a flat surface's at normal incidence, and the colour is that of its mirror reflection in daylight. They and ε are means over polarisations. The film is free-standing and has that mean ε, and the sunlight is AM1.5G. The sphere is far smaller than the wavelength, and a value for a range is a mean over photon energy.", "These are the figures of the magnetic order that is given, and can change much with that order. The plasma energy and colour can be far off if the moments are false.", "The lowest plasmon is taken as the first energy at which ε₁ rises through zero with an ε₂ under 2, or under 5 if that zero is sharp.", "The remaining notes are on the crystal's structure and ground state.", "r²SCAN can give a metal moments that are too large, or that the real one lacks, and can choose the wrong order."], "structure": {"cell": {"a": 3.61, "c": 7.205}, "sites": [["Ni", "2a", 0, 0, 0], ["Ni", "4d", 0, 0.5, 0.25], ["Pd", "2b", 0, 0, 0.5]], "relaxed_in": "r²SCAN", "starting_structure": "a calculated one from the Alexandria database"}, "values": {"unscreened_plasma_energy_of_free_electrons_eV": 7.03, "polarisation_of_plasmon_and_onset": "none, as they are those of the mean ε", "lowest_plasmon_eV": null, "interband_onset_eV": null, "reflectance_percent": {"450 nm": 70, "550 nm": 74, "633 nm": 71, "650 nm": 72}, "permittivity_at_633_nm": {"ε1": -16, "ε2": 23}, "interband_ε2": {"0.5 eV": 45, "0.75 eV": 34, "1 eV": 32, "1.25 eV": 36, "1.5 eV": 30, "2 eV": 22, "3 eV": 8.2, "5 eV": 5.0}, "plasmonic_quality_−ε1/ε2_at_633_nm": 0.71, "colour_CIELAB": {"L*": 88, "a*": -3, "b*": 3, "C*": 4}, "sunlight_absorbed_by_an_opaque_piece_percent": 25, "daylight_through_a_10_nm_film_percent": 19, "width_of_hyperbolic_range_eV": 0.0, "absorption_of_a_small_sphere_in_water_um2_per_um3": {"400 to 700 nm": 14, "700 to 1350 nm": 3.2}, "mean_interband_ε2_from_800_to_2500_nm": 35}, "ground_state": {"method": "r²SCAN", "program": "dft", "energy_above_hull_meV_per_atom": 48, "magnetic_order": "ferromagnetic"}, "notes_on_the_results": {"notes": ["The mean ε₁ first rises through zero at 7.93 eV, but with an ε₂ of 2.3 that is too damped to count as a plasmon. With such a loss a zero counts only if its width is under a fifth of its energy, and this one's width is 3.02 eV. The mean ε has no plasmon up to 24 eV.", "The mean ε₂ of the transitions between bands is already over 1 at 0.3 eV, the lowest energy that is looked at, so no onset is given.", "The absorption of a small sphere of it in water has no strong, clear peak between 0.5 and 5 eV, but rises to 104 μm² per μm³ by 5 eV. The sphere's plasmon needs ε₁ near −3.5 and a small ε₂."]}, "run_times": {"this_property": ["r²SCAN single point with independent-particle optics (4 atoms, 4,500 k-points, 36 empty bands, spin-polarised): 21 min on 4 vCPUs (AMD EPYC)."]}}